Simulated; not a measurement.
{"formula": "Pb2ScUS6", "space_group": "P2_1/c", "property": "electric field gradients and quadrupole couplings", "method": {"name": "r²SCAN", "program": "dft", "known_error": "In our tests on 74 crystals, none a known magnet or with a U, 83 quadrupole couplings lay typically 10% from the measured ones, but small ones can be far off, and in four salts with nearly degenerate d orbitals Fe's Mössbauer splittings were mostly 1.6 to 3 times too large."}, "notes": ["The gradients are for atoms at rest. Vzz is the tensor's principal value of largest size. A coupling is the size of eQVzz/h, for the isotope's tabulated quadrupole moment Q (Stone, IAEA, INDC(NDS)-0833, 2021). A site's number counts its element's sites in the structure's order.", "Spin–orbit coupling is left out, which can move the gradients at and beside Pb and U. In our tests it moved some heavy elements' by next to nothing, and Bi's in Bi₂Se₃ by over half.", "We haven't compared a gradient at Pb with measurement, so the known error doesn't cover it.", "The gradients are those of the magnetic state, whose order, uneven filling of the orbitals or slight distortion can give a site a gradient or an asymmetry that the structure's symmetry forbids. Where it makes a site's atoms differ, the largest is given. An NQR line leaves out the hyperfine field of that order, which would split it.", "The remaining notes are on the crystal's structure and ground state.", "A partly filled 5f shell has several states in r²SCAN, and a calculation can end in one that is up to 0.1 eV per atom above the lowest, with another gap and another ranking of the magnetic orders.", "The ground state's moments on uranium are the spins alone, without the orbital moments that spin–orbit coupling brings. The real moments on uranium, and their order, may be quite different, or they may vanish.", "r²SCAN puts the filled 5f levels of uranium too high and the empty ones too low, so the real gap may be much wider than r²SCAN's.", "With spin–orbit coupling a gap in r²SCAN is usually too narrow, so it needn't be nearer the real one than the gap without.", "r²SCAN can choose the wrong magnetic order, or give one to a crystal that really has none."], "caution": "Some of these results are doubtful; see the notes after them.", "values": {"sites": {"Pb": {"Vzz_1e21_V_per_m2": 10.0, "asymmetry": 0.93}, "Sc": {"Vzz_1e21_V_per_m2": 0.44, "asymmetry": 0.46, "Vzz_axis": "at 75° to its shortest bond (to S)", "isotope": "45Sc", "quadrupole_coupling_size_MHz": 2.33, "highest_NQR_line_MHz": 0.489}, "U": {"Vzz_1e21_V_per_m2": null}, "S1": {"Vzz_1e21_V_per_m2": -1.53, "asymmetry": 0.06, "isotope": "33S", "quadrupole_coupling_size_MHz": 2.57, "highest_NQR_line_MHz": 1.29}, "S2": {"Vzz_1e21_V_per_m2": -1.64, "asymmetry": 0.28, "isotope": "33S", "quadrupole_coupling_size_MHz": 2.76, "highest_NQR_line_MHz": 1.39}, "S3": {"Vzz_1e21_V_per_m2": 2.92, "asymmetry": 0.16, "isotope": "33S", "quadrupole_coupling_size_MHz": 4.89, "highest_NQR_line_MHz": 2.46}}}, "structure": {"cell": {"a": 6.812, "b": 7.21, "c": 11.965, "beta": 124.16}, "sites": [["Pb", "4e", 0.2248, 0.0717, 0.7463], ["Sc", "2a", 0, 0, 0], ["U", "2d", 0.5, 0, 0.5], ["S", "4e", 0.1339, 0.1956, 0.4468], ["S", "4e", 0.2527, 0.6936, 0.4433], ["S", "4e", 0.3596, 0.0269, 0.2474]], "relaxed_in": "r²SCAN", "starting_structure": "a calculated one from the Alexandria database"}, "ground_state": {"method": "r²SCAN", "program": "dft", "energy_above_hull_meV_per_atom": 18, "magnetic_order": "antiferromagnetic"}, "notes_on_the_results": {"notes": ["In 10²¹ V/m², Vzz comes out as +3.92 (asymmetry 0.38) at U. That isn't given as a value, since the f shell may be partly filled, and this calculation can't be relied on for which of its orbitals are filled.", "Where the asymmetry is near 1, Vzz's sign and axis say little.", "The remaining notes are on the crystal's structure and ground state.", "The ground state's band edges weren't searched for again with spin–orbit coupling, so its gap with that may be too wide."]}, "run_times": {"this_property": ["r²SCAN single point with electric field gradients (40 atoms, 48 k-points, spin-polarised): 95 s on 16 vCPUs (Intel Xeon)."]}}